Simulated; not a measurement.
{"formula": "Sr4Pd", "space_group": "I4/mmm", "property": "plasma frequency and Fermi velocity", "method": {"name": "r²SCAN+rVV10", "program": "The DFT code and BoltzTraP2 26.3.1", "known_error": "In our tests on 28 metals, its plasma frequencies missed the measured ones by 13% in the median and were mostly too high, most of all in the magnets Fe and FeSn, at 1.7 and 2.6 times the measured."}, "notes": ["BoltzTraP2 interpolated the bands from 1590 irreducible k-points. The sums over the Fermi surface are at 300 K, without spin–orbit coupling. The plasma frequency is Drude's, unscreened. All electrons are taken to have one mean free path λ, which isn't calculated. Correlations that make electrons heavier are left out."], "values": {"plasma_frequency_eV": 2.39, "rms_fermi_velocity_1e5_m_per_s": 3.72, "resistivity_times_mean_free_path_1e-16_ohm_m2": 36.1, "lowest_plasma_frequency_eV": 2.22, "highest_plasma_frequency_eV": 2.71, "resistivity_times_mean_free_path_along_best_axis_1e-16_ohm_m2": 28.3, "resistivity_times_mean_free_path_along_worst_axis_1e-16_ohm_m2": 41.8}, "structure": {"cell": {"a": 6.069, "c": 12.283}, "sites": [["Sr", "4c", 0, 0.5, 0], ["Sr", "4e", 0, 0, 0.243], ["Pd", "2a", 0, 0, 0]], "relaxed_in": "r²SCAN+rVV10", "starting_structure": "a calculated one from the Open Quantum Materials Database"}, "ground_state": {"method": "r²SCAN+rVV10", "program": "dft", "energy_above_hull_meV_per_atom": 7, "magnetic_order": "none"}, "notes_on_the_results": {"notes": ["The plasma frequency is 2.22 eV in the ab plane and 2.71 along c, with a root mean square of 2.39. On their own k-mesh, these sums have 0.71 states per eV and atom at the Fermi level.", "The resistivity times λ is 41.8 × 10⁻¹⁶ Ω m² in the ab plane and 28.3 along c, with a harmonic mean of 36.1."]}, "run_times": {"this_property": ["r²SCAN+rVV10 single point with band energies, 2 runs (5 atoms, 200 k-points): 15 s (bands at 46 k-points) and 39 s (bands at 100 k-points) on 4 vCPUs (AMD EPYC).", "r²SCAN+rVV10 single point with band energies, 7 runs (5 atoms, 200 k-points): from 12 s (bands at 320 k-points) to 23 s (bands at 1,590 k-points) on 16 vCPUs (AMD EPYC), summing to 2.0 min.", "BoltzTraP2, band interpolation and Boltzmann transport, 5 runs (5 atoms, 5 bands): from 3 s (46 irreducible k-points) to 17 s (1,590 irreducible k-points) on 4 vCPUs (Intel Xeon), summing to 35 s.", "Together these used 38 vCPU-minutes."]}}